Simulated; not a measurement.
{"formula": "MnFe7", "space_group": "I4/mmm", "property": "magnetic moments under pressure", "method": {"name": "r²SCAN, from cells of slightly less and more volume with the shape and atoms relaxed, at 0 K", "program": "dft", "known_error": "In our tests of r²SCAN on three strongly magnetic metals, the net moment's fall with pressure was within 12% of the measured one in two of them, but three times too small in YFe₂, and in 29 crystals whose d ln m/d ln V was 1 or more, another meta-GGA found no magnetic order in half, and typically differed by a factor of two in the rest."}, "notes": ["The remaining notes are on the crystal's structure and ground state.", "r²SCAN puts the magnetic metals Cr, Fe and Co too low in energy beside many of their compounds, so one that has been made can seem unstable, most of all where that element is among its competing phases.", "r²SCAN can give a metal moments that are too large, or that the real one lacks, and can choose the wrong order."], "values": {"log_moment_slope_with_log_volume": 0.46, "hydrostatic_bulk_modulus_GPa": 165}, "structure": {"cell": {"a": 4.098, "c": 11.614}, "sites": [["Mn", "2a", 0, 0, 0], ["Fe", "2b", 0, 0, 0.5], ["Fe", "4e", 0, 0, 0.2483], ["Fe", "8g", 0, 0.5, 0.1295]], "relaxed_in": "r²SCAN", "starting_structure": "a calculated one from the Alexandria database"}, "ground_state": {"method": "r²SCAN", "program": "dft", "energy_above_hull_meV_per_atom": 59, "magnetic_order": "ferromagnetic"}, "notes_on_the_results": {"notes": ["With 2% less and more volume (steps of 0.02 in ln V), and the shape and atoms relaxed, in the same magnetic order, the pressure changes by +3.41 and −3.18 GPa, which is a bulk modulus of 165 GPa. Each 1% of volume changes a by 0.36% and c by 0.29%.", "The integral of the spin density's size, which is 3.10 μB per atom, changes by −0.96% when squeezed and by +0.87% when stretched, so d ln m/d ln V is 0.46. The net moment changes by −0.165 and +0.138 μB per formula unit."]}, "run_times": {"this_property": ["r²SCAN relaxation in a fixed cell, 7 runs (8 atoms, 864 k-points, spin-polarised): from 11 s (1 step) to 26 s (3 steps) on 16 vCPUs, summing to 1.8 min."]}}